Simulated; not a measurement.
{"formula": "Fr2(O2)F6", "space_group": "P1", "property": "electric field gradients and quadrupole couplings", "method": {"name": "r²SCAN", "program": "dft", "known_error": "In our tests on 74 crystals, 83 quadrupole couplings of various elements lay typically 10% from the measured ones, and within 25% four times in five, though small ones can be far off."}, "notes": ["The gradients are for atoms at rest. Vzz is the tensor's principal value of largest size. A coupling is the size of eQVzz/h, for the isotope's tabulated quadrupole moment Q (Stone, IAEA, INDC(NDS)-0833, 2021). A site's number counts its element's sites in the structure's order.", "We haven't compared a gradient at Fr1 and Fr2 with measurement, so the known error doesn't cover it.", "The values leave out spin–orbit coupling.", "The remaining notes are on the crystal's structure and ground state.", "Nearly all the compounds of Fr from which the hull is built are copies of like elements' compounds, so a missing competing phase is likelier than usual.", "DFT overbinds the F₃⁻ ion. In our test of the free ion, F⁻ and F₂ bind by 1.03 eV in CCSD(T), but by 1.76 in r²SCAN and 1.24 in HSE06. So a crystal that holds it can seem more stable than it is, by about that difference for each ion. In our tests on three salts of Br₃⁻ and I₃⁻, which are measured from the solid halogens, r²SCAN and HSE06 differed by under 0.1 eV, against 0.6 to 0.7 for those of F₃⁻.", "The gap of a halide in r²SCAN is typically 25 to 35% too narrow, by our tests."], "caution": "Some of these results are doubtful; see the notes after them.", "values": {"sites": {"Fr1": {"Vzz_1e21_V_per_m2": 8.95, "asymmetry": 0.92}, "Fr2": {"Vzz_1e21_V_per_m2": 21.6, "asymmetry": 0.24}, "O1": {"Vzz_1e21_V_per_m2": -21.1, "asymmetry": 0.64, "Vzz_axis": "along b", "isotope": "17O", "quadrupole_coupling_size_MHz": 13.0, "highest_NQR_line_MHz": 3.66}, "O2": {"Vzz_1e21_V_per_m2": -16.7, "asymmetry": 0.2, "Vzz_axis": "at 81° to its shortest bond (to O)", "isotope": "17O", "quadrupole_coupling_size_MHz": 10.4, "highest_NQR_line_MHz": 3.08}, "F1": {"Vzz_1e21_V_per_m2": 36.6, "asymmetry": 0.01}, "F2": {"Vzz_1e21_V_per_m2": 54.6, "asymmetry": 0.0}, "F3": {"Vzz_1e21_V_per_m2": 25.9, "asymmetry": 0.01}, "F4": {"Vzz_1e21_V_per_m2": 29.8, "asymmetry": 0.05}, "F5": {"Vzz_1e21_V_per_m2": 17.7, "asymmetry": 0.1}, "F6": {"Vzz_1e21_V_per_m2": 18.6, "asymmetry": 0.11}}}, "structure": {"cell": {"a": 5.74, "b": 6.537, "c": 6.438, "alpha": 61.58, "beta": 88.75, "gamma": 90.19}, "sites": [["Fr", "1a", 0, 0, 0], ["Fr", "1a", 0.4803, 0.3099, 0.386], ["O", "1a", 0.8066, 0.6185, 0.7467], ["O", "1a", 0.944, 0.6944, 0.592], ["F", "1a", 0.4601, 0.7366, 0.4907], ["F", "1a", 0.4877, 0.9402, 0.2105], ["F", "1a", 0.5066, 0.1694, 0.9136], ["F", "1a", 0.9389, 0.4958, 0.0121], ["F", "1a", 0.9778, 0.0161, 0.5051], ["F", "1a", 0.9844, 0.4639, 0.497]], "relaxed_in": "r²SCAN", "starting_structure": "a guess, made by putting other elements into another crystal's structure, with its cell estimated from like compounds, by learned potentials and a fit to DFT's volumes"}, "ground_state": {"method": "r²SCAN", "program": "dft", "energy_above_hull_meV_per_atom": 19, "magnetic_order": "none"}, "notes_on_the_results": {"notes": ["By Löwdin's projections, O1's p orbital along the axis of Vzz holds 1.59 electrons, and the two across it 1.16 each on average; O2's p orbital along the axis of Vzz holds 1.52 electrons, and the two across it 1.17 each on average. These counts move charge from anions to cations, so they compare only between sites with like neighbours, and to about 0.03 electron. In our tests such counts followed large changes of a gradient, but not always those of about 10%.", "Where the asymmetry is near 1, Vzz's sign and axis say little."]}, "run_times": {"this_property": ["r²SCAN single point with electric field gradients (10 atoms, 216 k-points): 25 s on 16 vCPUs (Intel Xeon).", "r²SCAN single point (10 atoms, 216 k-points): 24 s on 16 vCPUs (Intel Xeon).", "Together these used 13 vCPU-minutes."]}}